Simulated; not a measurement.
{"material": "amorphous Nb₅₉Ti₁₈Ba₁₃Si₁₀ oxide", "family": "optical oxide films and glasses", "design": {"base": "Nb", "second": "Ba", "second_percent": 13, "third": "Si", "third_percent": 10, "fourth": "Ti", "fourth_percent": 18}, "nominal_atomic_percent": {"Ba": 4.11, "Nb": 18.64, "O": 68.4, "Si": 3.16, "Ti": 5.69}, "method": "One cell of this glass, which learned potentials quenched from the melt and DFT then relaxed. One cell's values scatter about the glass's. Springs kept the hot anions from pairing. So fast a quench leaves more disorder than a real glass has, and the composition may really crystallise or unmix. VASP then calculated the cells in r²SCAN+rVV10 at one k-point, without spin. A cell counts as relaxed if no force is over 0.15 eV/Å. A learned potential proposes how the ions follow a strain or a field, and directions in which it slides are pinned. That can leave one cell's modulus a fifth too high. The moduli are Voigt's averages, an upper bound. Neighbours are counted within 1.32 times the cation's usual distance to its three nearest anions, and their means are over the cations. The mean bond length averages each kind of bond's median. The formation energy is from the elements' crystals and molecules, whose runs had their own cutoff and k-meshes, with no correction. The electrons' responses are plain r²SCAN's. The spectrum is of independent electrons on a finer mesh, with the empty bands raised by HSE06's shift. Tauc's line is fitted where α is 30,000 to 200,000 per cm, and no gap is given where it ends well below the cells' lowest transitions. The index is at 633 nm, from ε∞ in a finite field, with that spectrum's dispersion.", "check_against_measurements": {"summary": "Against measurements on dense films and bulk glasses of oxides and oxynitrides, this method's mean error, and its root-mean-square error in a change, were: density 1% low and 5% (45 cases); Young's modulus 18% low and 21% (29 cases); index 1% high and 3% (34 cases); dielectric constant κ 3% low and 37% (76 cases); Tauc gap 13% low and 23% (31 cases, and 1 with no value). Over amorphous materials of all sorts, they were 1% high and 2% for 50 bond lengths, and 1% high and 13% for 53 coordination numbers. No formation energy or thermal conductivity was compared.", "properties": {"density": {"bar": "met", "least_change_taken_as_resolved": "12%"}, "Young's modulus": {"bar": "missed, with an error in a change of 21% (23% among films), against a bar of 11% and 64% for predicting no change", "least_change_taken_as_resolved": "26%"}, "refractive index": {"bar": "missed, with an error in a change of 4.1% among films, against a bar of 3.5% and 19% for predicting no change", "least_change_taken_as_resolved": "7%"}, "dielectric constant κ": {"bar": "missed, with an error in a change of 37% (45% among films), against a bar of 15% and 90% for predicting no change", "least_change_taken_as_resolved": "57%"}, "Tauc gap": {"bar": "missed, with an error in a change of 23%, against a bar of 9% and 39% for predicting no change", "least_change_taken_as_resolved": "26%"}, "mean bond length": {"bar": "missed, with an error in a change of 2.7% among films, against a bar of 2% and 22% for predicting no change", "least_change_taken_as_resolved": "4%"}, "mean coordination number": {"bar": "missed, with an error in a change of 13% (15% among films), against a bar of 10% and 69% for predicting no change", "least_change_taken_as_resolved": "17%"}}}, "atoms_in_the_cell": {"Ba": 4, "Nb": 18, "O": 67, "Si": 3, "Ti": 6}, "density_g_per_cm3": 4.543, "youngs_modulus_gpa": 97.049, "mean_coordination": 5.968, "mean_bond_length_angstrom": 2.119, "formation_energy_ev_per_atom": -3.034, "static_dielectric_constant": 25.437, "refractive_index": 2.151, "tauc_gap_ev": 4.199, "bulk_modulus_gpa": 76.303, "shear_modulus_gpa": 37.674, "electronic_dielectric_constant": 4.402, "hse06_gap_between_levels_at_gamma_ev": 4.209, "failures": [], "structure_from_the_learned_potential": {"cubic_cell_side_angstrom": 11.028, "positions_angstrom": {"Ba": [[10.855, 10.949, 6.407], [3.309, 5.323, 8.603], [2.83, 6.21, 2.792], [6.846, 3.693, 1.705]], "Nb": [[7.023, 0.749, 6.03], [3.663, 1.003, 7.076], [8.362, 1.892, 9.484], [7.348, 5.362, 8.64], [5.532, 4.293, 5.478], [5.921, 9.602, 2.614], [7.905, 9.17, 8.687], [9.184, 9.955, 0.796], [10.586, 5.405, 9.038], [3.408, 9.131, 9.407], [0.969, 2.445, 9.075], [2.417, 2.346, 0.683], [7.897, 8.691, 5.078], [3.494, 2.297, 3.584], [0.604, 6.883, 5.857], [5.367, 0.397, 10.415], [4.24, 7.763, 6.115], [0.29, 8.45, 8.896]], "O": [[3.966, 10.993, 8.97], [1.773, 1.319, 7.814], [8.856, 3.84, 4.557], [3.72, 7.849, 7.972], [9.707, 5.221, 1.432], [8.924, 2.957, 0.189], [7.796, 1.066, 7.938], [3.365, 9.723, 6.246], [7.771, 10.176, 1.923], [10.958, 8.37, 6.787], [0.107, 9.451, 10.789], [2.391, 6.611, 5.891], [7.468, 3.518, 8.925], [10.605, 10.662, 2.083], [7.12, 4.892, 6.66], [7.965, 9.81, 6.757], [8.681, 5.555, 10.009], [2.48, 3.371, 10.116], [3.992, 1.533, 0.287], [1.634, 9.609, 8.443], [1.979, 7.851, 10.259], [2.752, 10.001, 0.08], [5.136, 8.139, 1.826], [6.11, 4.938, 3.963], [10.524, 7.001, 10.17], [7.001, 8.255, 3.535], [6.326, 2.44, 5.559], [4.777, 8.272, 10.282], [8.842, 1.383, 5.518], [1.021, 1.418, 10.735], [9.305, 5.258, 7.669], [0.009, 1.949, 4.378], [6.891, 10.58, 4.572], [3.728, 3.748, 4.759], [9.542, 9.316, 4.37], [4.709, 5.811, 6.34], [5.403, 0.282, 6.871], [5.847, 5.803, 9.588], [5.977, 8.221, 5.976], [1.444, 8.438, 1.9], [2.934, 3.558, 2.116], [0.853, 4.12, 8.158], [0.794, 6.611, 8.152], [5.59, 10.528, 0.904], [3.124, 1.023, 5.166], [8.851, 0.279, 10.573], [9.715, 8.139, 1.77], [5.119, 2.08, 2.986], [7.565, 7.453, 8.264], [0.246, 3.0, 1.629], [9.791, 9.561, 8.627], [2.002, 1.259, 2.504], [10.77, 5.245, 5.701], [8.38, 8.578, 10.632], [1.219, 9.943, 4.218], [6.462, 10.184, 9.313], [0.029, 4.169, 10.451], [3.661, 8.196, 4.308], [6.566, 1.757, 10.511], [4.142, 2.678, 7.364], [10.157, 2.075, 8.755], [8.591, 6.914, 5.357], [4.461, 5.675, 0.858], [9.162, 1.904, 2.805], [0.426, 7.316, 4.012], [7.266, 6.471, 1.001], [4.428, 10.484, 3.34]], "Si": [[10.159, 3.818, 0.749], [9.405, 2.334, 4.343], [1.537, 8.992, 0.407]], "Ti": [[0.004, 8.905, 3.185], [8.893, 5.2, 5.793], [5.536, 6.899, 0.368], [3.045, 9.98, 4.496], [9.014, 6.803, 0.623], [0.058, 1.386, 2.601]]}}, "structure_relaxed_by_dft": {"cubic_cell_side_angstrom": 11.024, "positions_angstrom": {"Ba": [[10.848, 10.946, 6.397], [3.319, 5.301, 8.6], [2.859, 6.205, 2.824], [6.806, 3.725, 1.657]], "Nb": [[7.033, 0.736, 6.046], [3.651, 1.007, 7.066], [8.343, 1.899, 9.498], [7.346, 5.369, 8.629], [5.523, 4.268, 5.467], [5.928, 9.625, 2.653], [7.911, 9.188, 8.676], [9.181, 9.953, 0.797], [10.585, 5.388, 9.019], [3.401, 9.138, 9.392], [0.956, 2.437, 9.072], [2.411, 2.351, 0.676], [7.905, 8.674, 5.076], [3.498, 2.282, 3.569], [0.59, 6.86, 5.872], [5.356, 0.381, 10.434], [4.25, 7.746, 6.125], [0.278, 8.449, 8.88]], "O": [[3.962, 10.991, 8.966], [1.765, 1.305, 7.816], [8.845, 3.833, 4.525], [3.73, 7.837, 7.981], [9.692, 5.221, 1.437], [8.925, 2.96, 0.175], [7.803, 1.041, 7.944], [3.364, 9.733, 6.254], [7.767, 10.178, 1.928], [10.914, 8.359, 6.791], [0.097, 9.443, 10.782], [2.382, 6.618, 5.887], [7.443, 3.517, 8.936], [10.605, 10.646, 2.077], [7.119, 4.906, 6.647], [7.954, 9.817, 6.744], [8.693, 5.553, 9.995], [2.47, 3.367, 10.103], [3.986, 1.531, 0.289], [1.633, 9.595, 8.421], [1.968, 7.848, 10.24], [2.736, 10.005, 0.065], [5.147, 8.144, 1.858], [6.098, 4.928, 3.954], [10.53, 6.994, 10.156], [7.018, 8.243, 3.527], [6.336, 2.445, 5.59], [4.762, 8.29, 10.295], [8.837, 1.378, 5.497], [1.013, 1.412, 10.723], [9.296, 5.227, 7.654], [0.015, 1.959, 4.37], [6.87, 10.563, 4.567], [3.717, 3.741, 4.743], [9.546, 9.321, 4.375], [4.708, 5.8, 6.336], [5.397, 0.299, 6.874], [5.856, 5.836, 9.572], [5.991, 8.201, 6.0], [1.447, 8.423, 1.896], [2.941, 3.554, 2.105], [0.855, 4.124, 8.15], [0.793, 6.603, 8.134], [5.568, 10.528, 0.943], [3.111, 1.032, 5.172], [8.848, 0.288, 10.572], [9.722, 8.129, 1.774], [5.136, 2.088, 2.99], [7.626, 7.455, 8.26], [0.247, 2.993, 1.624], [9.783, 9.594, 8.629], [1.997, 1.257, 2.494], [10.77, 5.218, 5.703], [8.386, 8.569, 10.636], [1.217, 9.938, 4.215], [6.461, 10.17, 9.341], [0.039, 4.185, 10.46], [3.689, 8.202, 4.317], [6.551, 1.75, 10.52], [4.129, 2.69, 7.344], [10.136, 2.114, 8.756], [8.629, 6.914, 5.362], [4.495, 5.679, 0.866], [9.167, 1.873, 2.788], [0.411, 7.312, 4.029], [7.27, 6.472, 0.984], [4.412, 10.519, 3.349]], "Si": [[10.156, 3.824, 0.755], [9.403, 2.328, 4.322], [1.53, 8.979, 0.402]], "Ti": [[11.019, 8.888, 3.19], [8.882, 5.183, 5.776], [5.545, 6.938, 0.394], [3.045, 9.974, 4.499], [9.019, 6.814, 0.608], [0.065, 1.372, 2.595]]}}, "run_times": ["melt and quench on the learned potential PET-MAD-S 1.6 (with VASP's single points, to correct its pressure), 6 runs (98 to 102 atoms): 3,713 to 7,793 s each on 4 vCPUs (AMD EPYC, Intel Xeon).", "r²SCAN+rVV10 relaxation in VASP, 6 runs (98 to 102 atoms): 576 to 3,390 s each on 16 vCPUs (AMD EPYC, Intel Xeon).", "r²SCAN response to a field in VASP, 4 runs (98 to 102 atoms): 2,427 to 4,441 s each on 16 vCPUs (AMD EPYC).", "r²SCAN+rVV10 force constants in VASP, 4 runs (98 to 102 atoms): 614 to 1,068 s each on 16 vCPUs (AMD EPYC, Intel Xeon).", "r²SCAN+rVV10 elastic constants in VASP, 6 runs (98 to 102 atoms): 1,057 to 2,023 s each on 16 vCPUs (AMD EPYC, Intel Xeon).", "HSE06 levels in VASP, 4 runs (98 to 102 atoms): 369 to 561 s each on 16 vCPUs (AMD EPYC).", "r²SCAN optical spectrum in VASP, 4 runs (98 to 102 atoms): 1,080 to 1,380 s each on 16 vCPUs (AMD EPYC).", "r²SCAN response to a field in VASP (again, by damped steps, as the Born charges had missed their sum rule) (98 atoms): 4,121 s on 16 vCPUs (Intel Xeon)."]}